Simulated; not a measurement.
{"formula": "Cs2GeCl6", "space_group": "Fm-3m", "property": "point defect", "of": {"defect": "interstitial Cs"}, "method": {"name": "DD-RSH-CAM supercell at one k-point, with the atoms held where r²SCAN+rVV10 left them after a search in PBEsol, and corrected for its size", "program": "VASP 6.6.1, with our DFT code for the band gap and the permittivities, and pydefect 0.10.1 for the correction"}, "notes": ["Charges from +1 to −1 were calculated, in a supercell of 54 atoms whose images lie 12.4 Å apart. There, at one mean-value k-point, away from Γ, VASP relaxed seven defect structures with PBEsol, and then, with r²SCAN+rVV10, the best at each charge that the defect held. A relaxation stops, often at its first step in the second functional, once it is predicted to gain under 4 meV more in the first or 8 meV in the second, and that gain is counted. One that runs out of steps may have up to 50 meV left. The size correction (after Kumagai and Oba) uses a static permittivity of 5.0.", "Only its likeliest places were calculated, so a lower one may have been missed. Only the nearest neighbours are listed, so longer bonds may be left out.", "The remaining notes are on the crystal's structure and ground state.", "The gap of a halide in r²SCAN+rVV10 is typically 25 to 35% too narrow, by our tests."], "caution": "Some of these results are doubtful; see the notes after them.", "structure": {"cell": {"a": 10.147}, "sites": [["Cs", "8c", 0.25, 0.25, 0.25], ["Ge", "4a", 0, 0, 0], ["Cl", "24e", 0.2281, 0, 0]], "relaxed_in": "r²SCAN+rVV10", "starting_structure": "a measured one from the Crystallography Open Database"}, "values": {"host_band_gap_eV": 5.5, "stable_charges": [1, 0], "further_charges_may_be_stable": true, "transition_levels": [{"charges": "+1/0", "above_valence_band_eV": null, "below_conduction_band_eV": null}]}, "ground_state": {"method": "r²SCAN+rVV10", "program": "our DFT code", "energy_above_hull_meV_per_atom": 0, "magnetic_order": "none"}, "notes_on_the_results": {"notes": ["VASP then ran DD-RSH-CAM on three of the defect's structures and on the perfect cell, with the atoms held. Those are the states that were stable in r²SCAN or might become so, and the hybrid hasn't tested any other charge. The valence-band top is the perfect cell's highest level, moved by r²SCAN's step from its k-point to the true top, and the gap of 5.5 eV is DD-RSH-CAM's by our DFT code. DD-RSH-CAM's share of exact exchange falls from 100% at short range to 35% at long range, which is the inverse of the crystal's electronic permittivity, and is half way between at 0.4 Å.", "As the Fermi level rises through the gap, the defect's charge goes from +1 to 0. (+1/0) isn't settled: at a charge of 0, the study in r²SCAN, with self-interaction taken out, traps its electron, and the hybrid binds it less than that study does, and by under 0.6 eV if at all, on a structure from that study. Whatever that state's energy, the charges +1 and −1 cross 5.24 eV above the valence-band top and 0.25 eV below the conduction-band bottom, so the donor level is at least that deep. It isn't known whether the defect can turn negative.", "Counting from the valence-band top, the study from r²SCAN+rVV10's energies, in HSE06's gap of 3.5 eV, has (+1/0) at 2.59 eV. That puts (+1/0) 0.87 eV below HSE06's conduction-band bottom. That study's energy at a charge of 0 isn't plain r²SCAN's, whose self-interaction tends to spread a carrier. The trapped electron's energy is taken from its orbital, as calculated in the same structure without that carrier. Not all of that study's levels are settled.", "At a charge of +1, it has 6 Cl at 3.00 Å.", "With self-interaction taken out, the study in r²SCAN traps an electron 0.87 eV from the conduction-band bottom, at a charge of 0. Methods can differ by half an eV or more on such a carrier, even on one structure.", "These further numbers aren't settled. A state at a charge of 0 isn't counted, since a carrier is bound less than in r²SCAN with its self-interaction taken out. If it is counted, then by DD-RSH-CAM's own states, at +1, 0 and −1, (+1/0) lies 0.53 eV below the conduction-band bottom.", "No starting structure put a second electron into the first one's distortion, so a state with two may lie lower than any here, which would deepen its level or add one."], "on_the_method": {"known_error": "This sort of defect wasn't checked systematically, but donors' levels deeper than 0.1 eV were 0.4 eV from measured ones on average, and anion vacancies' 0.2 eV."}}, "run_times": {"this_property": ["Our DFT code, r²SCAN DFPT permittivity and Born charges with their ground state (9 atoms, 4×4×4 k-mesh, further k-points of its own for the field's response): 16 s on 4 vCPUs (AMD EPYC).", "Our DFT code, RPA@r²SCAN dielectric matrix at one q-point with its ground state (9 atoms, 4 k-points, 1,090 empty bands, 150 eV screening cutoff): 34 s on 16 vCPUs (Intel Xeon).", "Our DFT code, DD-RSH-CAM single point (9 atoms, 4×4×4 k-mesh): 36 s on 16 vCPUs (Intel Xeon).", "Our DFT code, r²SCAN single point, 2 runs (9 atoms): 6 s (4×4×4 k-mesh) and 7 s (6×6×6 k-mesh) on 4 vCPUs (AMD EPYC).", "Our DFT code, r²SCAN single point with band energies, 2 runs (9 atoms, 4×4×4 k-mesh): 6 s (bands at 20 k-points) and 6 s (bands at 2 k-points) on 4 vCPUs (AMD EPYC).", "Our DFT code, HSE06 single point (9 atoms, 4×4×4 k-mesh): 11 s on 16 vCPUs (AMD EPYC).", "Our DFT code, r²SCAN single point with band energies (9 atoms, 4×4×4 k-mesh, bands at 4 k-points): 7 s on 4 vCPUs (Intel Xeon).", "Our DFT code, r²SCAN DFPT Γ-point phonons, permittivity and Born charges with their ground state (9 atoms, 4×4×4 k-mesh, further k-points of its own for the field's response): 11 s on 16 vCPUs (AMD EPYC).", "pydefect, finite-size charge corrections, 12 runs: 2 to 3 s each on 4 vCPUs (AMD EPYC), summing to 27 s.", "Its runs, timed or not, include those on the perfect crystal, and the semilocal search for the defect's structures."]}}